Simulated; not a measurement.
{"formula": "CrAu6Zn", "space_group": "P4/mmm", "property": "relaxed structure and formation energy", "method": {"name": "r²SCAN", "program": "dft", "known_error": "On magnetic metals in our tests, it missed measured formation enthalpies by 0.08 eV per atom and volumes by 2% on average. Its competing phases and elements may have used any of our builds. Put on one zero, their energies agreed within 0.13 meV per atom in nine of ten, but about one magnetic run in fifty ended in another state."}, "notes": ["A learned potential took the relaxation's first steps, and DFT finished it. No distortion of lower symmetry was looked for, except any that an order of spins or orbitals brings, so the crystal may be unstable against one.", "The values with spin–orbit coupling rest on a further run, with no atom moved and the spins started along c. All the others leave it out.", "The hull is built from a list of measured and predicted phases of these elements, in the same method. Most of those were relaxed by a learned potential and then loosely by DFT, which in a few left the potential's cell as it was.", "In our tests the cohesive energies of 22 transition metals missed by 0.4 eV per atom on average, and a compound carries its elements' errors in proportion.", "The states at the Fermi level are averaged over about 0.1 eV.", "A label such as Au1 counts that element's sites, in the structure's order.", "The formation energy is relative to antiferromagnetic bcc Cr, fcc Au and hcp Zn.", "Our list of phases has no other structure of this formula, so none was compared.", "r²SCAN puts the magnetic metals Cr, Fe and Co too low in energy beside many of their compounds, so one that has been made can seem unstable, most of all where that element is among its competing phases. In our tests, the formation energies of CoSb, Co₂P, Zr₂Co, HfCo₂, FeGe, FeSi and Cr₃Si lay about 0.1 to 0.2 eV per atom above measured ones, but those of Pt's alloys with Cr or Fe (CrPt₃, FePt, FePt₃ and Fe₃Pt) lay about as far below.", "r²SCAN can give a metal moments that are too large, or that the real one lacks, and can choose the wrong order."], "values": {"formation_energy_eV_per_atom": -0.085, "energy_above_hull_meV_per_atom": 35, "cohesive_energy_eV_per_atom": 3.27, "band_gap_eV": 0.0, "states_at_fermi_level_per_eV_per_atom": 0.34, "unenhanced_sommerfeld_coefficient_mJ_per_K2_per_mol_of_atoms": 0.8, "density_g_per_cm3": 16.0, "volume_Å3_per_atom": 16.86, "magnetic_order": "antiferromagnetic", "kind_of_order_is_decided_in_this_method": true, "net_moment_μB_per_formula_unit": 0.0, "formation_energy_with_spin_orbit_eV_per_atom": -0.095, "band_gap_with_spin_orbit_eV": 0.0, "states_at_fermi_level_with_spin_orbit_per_eV_per_atom": 0.36, "dimensions_of_bonding": 3, "is_polar": false, "nearest_neighbours_Å": {"Au–Au": 2.87, "Au–Zn": 2.87, "Cr–Au": 2.87}, "neighbours": {"Cr": "12 Au (4 at 2.87 and 8 at 2.89 Å) [cuboctahedron]", "Au1": "4 Cr at 2.87 Å and 8 Au at 2.89 Å [cuboctahedron]", "Au2": "4 Zn at 2.87 Å and 8 Au at 2.87 Å [cuboctahedron]", "Au3": "8 Au (6 at 2.87 and 2 at 2.89 Å), 2 Zn at 2.87 Å and 2 Cr at 2.89 Å [cuboctahedron]", "Zn": "12 Au at 2.87 Å [cuboctahedron]"}, "lowest_mixture_of_other_formulas": [{"formula": "Au3Zn", "space_group": "Cmce", "share_of_atoms": 0.5, "formation_energy_eV_per_atom": -0.149, "structure_is_from": "the Materials Project"}, {"formula": "CrAu4", "space_group": "I4/m", "share_of_atoms": 0.417, "formation_energy_eV_per_atom": -0.08, "structure_is_from": "the Materials Project"}, {"formula": "CrAu", "space_group": "P4/mmm", "share_of_atoms": 0.083, "formation_energy_eV_per_atom": -0.147, "structure_is_by_analogy": true}], "energy_above_that_mixture_meV_per_atom": 35}, "structure": {"cell": {"a": 4.052, "c": 8.213}, "sites": [["Cr", "1a", 0, 0, 0], ["Au", "1c", 0.5, 0.5, 0], ["Au", "1d", 0.5, 0.5, 0.5], ["Au", "4i", 0, 0.5, 0.2517], ["Zn", "1b", 0, 0, 0.5]], "relaxed_in": "r²SCAN", "before_relaxation": {"source": "a calculated one from the Alexandria database", "space_group": "P4/mmm", "cell": {"a": 4.102, "c": 8.267}, "sites": [["Cr", "1a", 0, 0, 0], ["Au", "1c", 0.5, 0.5, 0], ["Au", "1d", 0.5, 0.5, 0.5], ["Au", "4i", 0, 0.5, 0.2506], ["Zn", "1b", 0, 0, 0.5]]}}, "run_times": {"relaxation_and_ground_state": ["The learned potential PET-OMat, first guess at the structure, which DFT may not use (8 atoms): 11 s on 4 vCPUs (AMD EPYC).", "r²SCAN single point, 9 runs (spin-polarised): from 9 s (8 atoms, 64 k-points) to 27 s (16 atoms, 108 k-points, light settings) on 4 vCPUs (AMD EPYC), summing to 2.8 min.", "r²SCAN single point, 2 runs (16 atoms, spin-polarised): 11 s (144 k-points, light settings) and 18 s (324 k-points) on 16 vCPUs (AMD EPYC).", "r²SCAN relaxation, 3 runs (spin-polarised): from 12 s (8 atoms, 294 k-points, 6 steps) to 31 s (16 atoms, 324 k-points, 4 steps) on 16 vCPUs (AMD EPYC), summing to 56 s.", "r²SCAN single point (16 atoms, 324 k-points, spin-polarised): 82 s on 16 vCPUs (AMD EPYC).", "r²SCAN relaxation (16 atoms, 324 k-points, spin-polarised, 6 steps): 6.7 min on 16 vCPUs (AMD EPYC).", "r²SCAN single point with band energies (16 atoms, 324 k-points, bands at 103 k-points, spin-polarised): 43 s on 16 vCPUs (AMD EPYC).", "r²SCAN single point with density of states (16 atoms, 98 k-points, 784-point k-mesh for the density of states, spin-polarised): 24 s on 16 vCPUs (AMD EPYC).", "r²SCAN+SOC single point with density of states (16 atoms, 98 k-points, 784-point k-mesh for the density of states): 79 s on 16 vCPUs (AMD EPYC).", "Together these used 3.4 vCPU-hours."]}}